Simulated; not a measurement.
{"formula": "Na2In2B2P4O16(OH)2", "space_group": "P2_1/c", "property": "relaxed structure and formation energy", "method": {"name": "r²SCAN", "program": "dft", "known_error": "On oxides and halides in our tests, it missed measured formation enthalpies by 0.07 eV per atom and volumes by 1% on average. Its competing phases and elements may have used any of our builds. Put on one zero, their energies agreed within 0.13 meV per atom in nine of ten, but about one magnetic run in fifty ended in another state."}, "notes": ["The hull is built from a list of measured and predicted phases of these elements, in the same method. Most of those were relaxed by a learned potential and then loosely by DFT, which in a few left the potential's cell as it was.", "A label such as P1 counts that element's sites, in the structure's order.", "The gap in r²SCAN is typically 20 to 30% too narrow, by our tests."], "structure": {"cell": {"a": 5.156, "b": 16.977, "c": 9.001, "beta": 121.87}, "sites": [["Na", "4e", 0.0162, 0.1685, 0.1583], ["In", "4e", 0.4883, 0.6594, 0.8096], ["H", "4e", 0.6297, 0.4914, 0.1559], ["B", "4e", 0.3534, 0.5237, 0.2435], ["P", "4e", 0.2451, 0.6684, 0.0875], ["P", "4e", 0.2604, 0.0901, 0.9239], ["O", "4e", 0.0164, 0.6392, 0.6271], ["O", "4e", 0.0489, 0.1991, 0.5724], ["O", "4e", 0.1581, 0.5873, 0.1318], ["O", "4e", 0.1638, 0.0197, 0.7923], ["O", "4e", 0.3593, 0.7201, 0.2492], ["O", "4e", 0.3616, 0.0558, 0.107], ["O", "4e", 0.4496, 0.0291, 0.6506], ["O", "4e", 0.5012, 0.658, 0.0497], ["O", "4e", 0.52, 0.1346, 0.9287]], "relaxed_in": "r²SCAN", "before_relaxation": {"source": "a calculated one from the Materials Project", "space_group": "P2_1/c", "cell": {"a": 5.258, "b": 17.068, "c": 9.239, "beta": 121.27}, "sites": [["Na", "4e", 0.0168, 0.1612, 0.1613], ["In", "4e", 0.4843, 0.6558, 0.8061], ["H", "4e", 0.4539, 0.5033, 0.0787], ["B", "4e", 0.3412, 0.5286, 0.2511], ["P", "4e", 0.2317, 0.67, 0.0817], ["P", "4e", 0.2556, 0.0876, 0.927], ["O", "4e", 0.0253, 0.6334, 0.6242], ["O", "4e", 0.0591, 0.1996, 0.5735], ["O", "4e", 0.1474, 0.5921, 0.1412], ["O", "4e", 0.1714, 0.0119, 0.8132], ["O", "4e", 0.3552, 0.7249, 0.235], ["O", "4e", 0.3697, 0.0612, 0.1137], ["O", "4e", 0.4099, 0.0269, 0.6518], ["O", "4e", 0.4741, 0.6513, 0.0377], ["O", "4e", 0.4998, 0.1333, 0.9206]]}}, "values": {"formation_energy_eV_per_atom": -2.271, "energy_above_hull_meV_per_atom": 0, "cohesive_energy_eV_per_atom": 5.23, "band_gap_eV": 5.11, "gap_is_direct": false, "least_direct_gap_eV": 5.16, "density_g_per_cm3": 3.53, "volume_Å3_per_atom": 11.15, "magnetic_order": "none", "dimensions_of_bonding": 3, "is_polar": false, "nearest_neighbours_Å": {"H–O": 0.97, "B–O": 1.46, "P–O": 1.5, "In–O": 2.13, "Na–O": 2.36}, "neighbours": {"Na": "8 O at 2.36 to 3.00 Å [1 more O at 3.42 Å]", "In": "6 O at 2.13 to 2.24 Å [InO₆ octahedron, angles 78 to 102°]", "H": "1 O at 0.97 Å, facing 1 O at 2.36 Å (O–H···O 145°)", "B": "4 O (2 at 1.46 and 2 at 1.48 Å)", "P1 and P2": "4 O at 1.50 to 1.57 Å", "O1, O2, O8 and O9": "1 P at 1.50 to 1.54 Å, 1 In at 2.13 to 2.16 Å and 1 Na at 2.36 to 2.53 Å", "O3 and O6": "1 B at 1.46 to 1.48 Å, 1 P at 1.56 Å (B–O–P 130 to 136°) and 1 Na at 2.81 to 2.84 Å", "O4": "1 B at 1.46 Å and 1 P at 1.57 Å (B–O–P 128°)", "O5": "1 P at 1.53 Å, 1 In at 2.13 Å (P–O–In 135°) and 2 Na at 2.63 and 3.00 Å", "O7": "1 H at 0.97 Å, 1 B at 1.48 Å and 1 In at 2.24 Å (B–O–In 125°)"}, "shortest_distances_of_other_pairs_Å": {"Na–P": 3.21, "Na–In": 3.6}, "lowest_mixture_of_other_formulas": [{"formula": "NaInP2O7", "space_group": "P2_1/c", "share_of_atoms": 0.733, "formation_energy_eV_per_atom": -2.357, "structure_is_from": "the Materials Project"}, {"formula": "HBO2", "space_group": "P2_1/c", "share_of_atoms": 0.267, "formation_energy_eV_per_atom": -2.009, "structure_is_from": "the Materials Project"}], "energy_above_that_mixture_meV_per_atom": -7}, "measured": ["Measured on NaInBP2O8(OH) (monoclinic): density 3.513 g/cm³ (calculated from X-ray cell).", "Measured: volume 11.17 Å³/atom (diffraction).", "Measured: volume 11.12 Å³/atom (diffraction)."], "notes_on_the_results": {"notes": ["DFT reaches this structure both by itself and after a learned potential has taken the relaxation's first steps. No distortion of lower symmetry was looked for, except any that an order of spins or orbitals brings, so the crystal may be unstable against one.", "Through its 8 O, Na shares edges with 2 In and 3 P, and corners with 2 Na, 2 In, 2 B and 2 P. Through its 6 O, In shares edges with 2 Na, and corners with 2 Na, 1 B and 5 P. Through its 4 O, B shares corners with 2 Na, 1 In and 3 P. Through its 4 O, P1 shares edges with 2 Na, and corners with 1 Na, 3 In and 1 B. Through its 4 O, P2 shares an edge with 1 Na, and corners with 1 Na, 2 In and 2 B.", "The formation energy is relative to bcc Na, tetragonal In, H₂ molecules, α-rhombohedral B, black P (measured enthalpies usually start from red P or else from white P, which lies higher) and O₂ molecules.", "Another structure of this formula, one from the Materials Project in space group P2_1/c too, lies 4 meV per atom below the crystal, which counts as a tie, and has nearly the same volume.", "No moments survive from a start with parallel spins.", "The band gap is indirect, from a point near k = (0.43, 0, −0.37) to Γ. The least direct gap lies at Γ. Here k is in the reciprocal axes of the conventional cell."]}, "run_times": {"relaxation_and_ground_state": ["The learned potential PET-MAD, first guess at the structure, which DFT may not use (60 atoms): 34 s on 4 vCPUs (AMD EPYC).", "r²SCAN single point, 3 runs (60 atoms): from 20 s to 27 s (both of those: 18 k-points, spin-polarised) on 16 vCPUs (Intel Xeon), summing to 71 s.", "r²SCAN relaxation, 2 runs (60 atoms): 18 s (18 k-points, 6 steps) and 29 s (10 k-points, 11 steps) on 16 vCPUs (Intel Xeon).", "r²SCAN single point with band energies, 2 runs (60 atoms, 18 k-points): 19 s (bands at 31 k-points) and 31 s (bands at 52 k-points) on 16 vCPUs (Intel Xeon).", "Together these used 47 vCPU-minutes."]}}